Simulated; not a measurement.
{"formula": "NbSbO4", "space_group": "P-1", "property": "refractive index and optical absorption", "method": {"name": "r²SCAN by independent particles, moved to HSE06's gap, without excitons, local fields, phonons or spin–orbit coupling", "program": "dft", "known_error": "In our tests on 54 crystals with direct gaps over 1.2 eV, it missed the refractive index measured below the gap by 3% on average, while Abbe numbers were about a quarter too high, and absorption near the edge was often only half the measured."}, "notes": ["If p, d or f levels of Sb form a band edge, spin–orbit coupling mixes them, which can brighten a weak or forbidden transition, though not one that parity forbids, and can shrink the spread between polarisations.", "The onsets share the error of HSE06's gap. In our tests on 25 oxides of early transition metals to which it gave 2 to 4 eV, HSE06 missed the measured gap, mostly an edge of absorption, by 0.4 eV on average, and was usually too wide.", "The remaining notes are on the crystal's structure and ground state.", "The gap in r²SCAN is typically 20 to 30% too narrow, by our tests."], "values": {"refractive_index_at_long_wavelengths": 2.25, "electronic_permittivity": 5.06, "refractive_index_at_589_nm": 2.33, "refractive_index_at_589_nm_by_polarisation": {"at 49° from c": 2.28, "at 41° from c": 2.32, "at 31° from a": 2.4}, "birefringence_at_long_wavelengths": 0.1, "birefringence_at_589_nm": 0.111, "abbe_number": 20, "onset_of_direct_absorption_at_1_per_μm_eV": 3.54, "onset_above_band_gap_eV": 0.07, "onset_of_direct_absorption_at_10_per_μm_eV": 4.11, "direct_absorption_at_589_nm_per_μm": 0, "efficiency_of_an_ideal_solar_cell_0.5_μm_thick_by_direct_absorption_percent": 1.1}, "measured": ["Measured on SbNbO4 (stibiocolumbite, Pna21): refractive index 2.46 (at 589 nm, greatest principal value).", "Measured on SbNbO4 (stibiocolumbite, Pna21): refractive index 2.419 (at 589 nm, middle principal value, natural mineral, may contain Ta).", "Measured on SbNbO4 (stibiocolumbite, Pna21): refractive index 2.419 (single crystal, at 589 nm, middle principal value)."], "structure": {"cell": {"a": 5.472, "b": 7.614, "c": 8.249, "alpha": 102.81, "beta": 90.43, "gamma": 93.5}, "sites": [["Nb", "2i", 0.2205, 0.3424, 0.1753], ["Nb", "2i", 0.2418, 0.327, 0.6759], ["Sb", "2i", 0.2415, 0.8866, 0.1545], ["Sb", "2i", 0.2761, 0.8449, 0.6507], ["O", "2i", 0.0024, 0.9043, 0.8165], ["O", "2i", 0.0516, 0.8338, 0.3464], ["O", "2i", 0.081, 0.5526, 0.7459], ["O", "2i", 0.185, 0.3136, 0.9535], ["O", "2i", 0.2689, 0.3267, 0.4593], ["O", "2i", 0.4391, 0.545, 0.2317], ["O", "2i", 0.4355, 0.099, 0.6802], ["O", "2i", 0.4622, 0.1485, 0.1704]], "relaxed_in": "r²SCAN", "starting_structure": "a guess, made by putting other elements into another crystal's structure, and relaxing or resizing it with learned potentials"}, "ground_state": {"method": "r²SCAN", "program": "dft", "energy_above_hull_meV_per_atom": 42, "magnetic_order": "none"}, "notes_on_the_results": {"notes": ["Every transition is moved up by 0.76 eV, which makes the least direct gap 3.48 eV, as in HSE06. That is also its band gap, to within 0.02 eV.", "The transition across r²SCAN's least direct gap, at Γ, is weak: its Kane energy 2|p|²/m is 0.32 eV, as a mean over polarisations. That is summed over the 2 transitions within about 0.03 eV of the lowest. The first transition at that point whose mean Kane energy is 1 eV or more lies 1.68 eV higher.", "Some polarisation reaches 1 per μm at 3.50 eV, and at 4.09 eV all of them do, a spread of 0.60 eV. The first polarisation lies at 9° from b and the last nearly perpendicular to the ab plane, 90° apart.", "Up to 10 eV, the mean ε₂, smoothed by 0.1 eV, has a peak of 8.8 at 6.1 eV.", "The remaining notes are on the crystal's structure and ground state.", "The crystal lies 42 meV per atom above another structure of this formula, a measured one (COD 1530606) in space group Pna2_1."]}, "run_times": {"this_property": ["HSE06 single point with band energies (24 atoms, 30 k-points, bands at 7 k-points): 38 s on 16 vCPUs (AMD EPYC).", "r²SCAN single point with independent-particle optics (24 atoms, 54 k-points, 196 bands, k·p interpolation between the k-points): 41 s on 16 vCPUs (AMD EPYC).", "r²SCAN single point with independent-particle optics (24 atoms, 54 k-points, 1 k-point for the optics, 58 empty bands): 17 s on 16 vCPUs (AMD EPYC).", "Together these used 26 vCPU-minutes."]}}